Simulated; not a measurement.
{"formula": "BaS", "space_group": "Fm-3m", "property": "an insulator's quasiparticle gap, with spin–orbit coupling", "method": {"name": "G₀W₀ with spin–orbit coupling, starting from the crystal as relaxed in r²SCAN+rVV10", "program": "dft", "run_in": "G₀W₀ with spin–orbit coupling", "as_run": ["G₀W₀ from r²SCAN, by the DFT code, on the structure that r²SCAN+rVV10 relaxed in the DFT code, with the screening's full dependence on frequency and without phonons. Each band edge is then moved as spin–orbit coupling moves it in r²SCAN."], "by_quantity": ["band gap, least direct gap: G₀W₀ from r²SCAN, plus r²SCAN's shift by spin–orbit coupling"], "in_general": "One step of many-body perturbation theory corrects the band edges, usually r²SCAN's. With elements beyond Ni, each then moves as spin–orbit coupling moves it in r²SCAN. Excitons and phonons are left out. On 23 heavy-atom crystals it missed measured gaps by 0.2 eV on average and 0.9 at worst, mostly too wide. Beyond those, CsF's was 0.8 too narrow. Copper's filled d levels make gaps about 1 eV too narrow, probably partly because our basis is incomplete. The DFT code calculates the quasiparticle levels, and r²SCAN's with and without the coupling. Our own scripts extrapolate the first in plane waves and k-points, interpolate them onto the crystal's denser bands, and add the coupling's effect.", "caveats": ["No parameter was fitted to measurement, but r²SCAN is G₀W₀'s usual start here because it came nearest to measured gaps in tests, which may have included this crystal."]}, "notes": ["G₀W₀ from r²SCAN, by the DFT code, on the structure that r²SCAN+rVV10 relaxed in the DFT code, with the screening's full dependence on frequency and without phonons. Each band edge is then moved as spin–orbit coupling moves it in r²SCAN."], "values": {"band_gap_by_G₀W₀_plus_r²SCAN's_shift_by_spin–orbit_coupling_in_eV": 3.83, "least_direct_gap_by_G₀W₀_plus_r²SCAN's_shift_by_spin–orbit_coupling_in_eV": 3.93, "excess_of_the_least_direct_gap_over_the_band_gap_by_G₀W₀_plus_r²SCAN's_shift_by_spin–orbit_coupling_in_eV": 0.1}, "structure": {"cell": {"a": 6.392}, "sites": [["Ba", "4a", 0, 0, 0], ["S", "4b", 0.5, 0.5, 0.5]], "relaxed_in": "r²SCAN+rVV10", "starting_structure": "a measured one from the Crystallography Open Database"}, "notes_on_the_results": {"notes": ["Band gap in G₀W₀, with spin–orbit coupling: 3.83 eV, indirect, from Γ to X. The least direct gap is 3.93 eV, at X. Without the coupling the band gap is 3.87 eV. The steps and the error that follow are of that gap.", "In r²SCAN without rVV10, G₀W₀'s two edge states lie 2.55 eV apart. With bare exact exchange in place of r²SCAN's exchange and correlation they would lie 9.1 eV apart, so screening takes back 5.3 eV. The quasiparticles' weights Z are 0.77 at the top and 0.82 at the bottom.", "Convergence: 64 k-points, with the screening and the empty bands cut off at 100 eV, give an unconverged 3.58 eV. Extrapolating the mesh, from 27 and 64 points, changes that by +0.05 eV. Extrapolating the basis, by runs with harder PAW files and cutoffs of up to 600 eV on a coarser mesh, changes it by +0.24 eV. The numerical error is about ±0.07 eV, mostly from the basis."], "on_the_method": {"caveats": ["The numerical error is about ±0.07 eV, mostly from the basis."], "uncertainty_of_the_calculation": {"band gap": "0.07 eV"}}}, "run_times": {"this_calculation": ["G₀W₀@r²SCAN quasiparticle energies with their ground state, 5 runs (2 atoms): from 2 s (2×2×2 k-mesh, 156 bands, 100 eV screening cutoff) to 94 s (2×2×2 k-mesh, 1,194 bands, 400 eV screening cutoff) on 4 vCPUs (Intel Xeon), summing to 2.2 min.", "G₀W₀@r²SCAN quasiparticle energies with their ground state (2 atoms, 2×2×2 k-mesh, 2,187 bands, 600 eV screening cutoff): 3.2 min on 16 vCPUs (Intel Xeon).", "r²SCAN+rVV10 single point with band energies (2 atoms, 5×5×5 k-mesh, bands at 7 k-points): 2 s on 4 vCPUs (AMD EPYC).", "r²SCAN single point, 2 runs (2 atoms): 1 s (5×5×5 k-mesh) and 1 s (8×8×8 k-mesh) on 4 vCPUs (Intel Xeon).", "r²SCAN single point with band energies, 3 runs (2 atoms, 5×5×5 k-mesh): from 1 s (bands at 6 k-points) to 3 s (bands at 47 k-points) on 4 vCPUs (Intel Xeon), summing to 6 s.", "r²SCAN+SOC single point with band energies (2 atoms, 5×5×5 k-mesh, with a search for the band edges over many further k-points): 8 s on 4 vCPUs (Intel Xeon).", "Together these used 61 vCPU-minutes."]}}